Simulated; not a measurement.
{"formula": "BaFe4O7", "space_group": "P6_3/m", "property": "vacancy", "of": {"defect": "O vacancy", "site": ["O", "2a", 0, 0, 0.25], "charge": 0}, "method": {"name": "r²SCAN+U (U = 2.5 eV on Fe) supercell, relaxed in a fixed cell", "program": "dft", "known_error": ""}, "notes": ["It is in an antiferromagnetic supercell of 96 atoms that repeats every 10.3 Å.", "With a U, the energy of elemental O has a shift that is fitted to measured formation enthalpies.", "In the compound the chemical potential of O is at most its element's, and wherever it is lower, the vacancy costs less by as much.", "Only the neutral defect was calculated, though in a crystal with a gap a charged one may cost less.", "An element's sites are numbered in the order in which the structure lists them.", "The remaining notes are on the crystal's structure and ground state.", "In our tests on oxides, the gap in r²SCAN with a U missed measured ones by 0.5 eV on average, and was about as often too wide as too narrow.", "r²SCAN+U can choose the wrong magnetic order, or give one to a crystal that really has none."], "structure": {"cell": {"a": 5.163, "c": 13.835}, "sites": [["Ba", "2c", "1/3", "2/3", 0.25], ["Fe", "4e", 0, 0, 0.1156], ["Fe", "4f", "1/3", "2/3", 0.5083], ["O", "2a", 0, 0, 0.25], ["O", "12i", 0.0093, 0.3556, 0.0818]], "relaxed_in": "r²SCAN+U (U = 2.5 eV on Fe)", "starting_structure": "a measured one from the Crystallography Open Database"}, "values": {"formation_energy_with_its_atom_put_in_its_element_eV": 3.9, "element_as": "O₂'s fitted energy", "change_of_net_moment_muB": 0.0}, "ground_state": {"method": "r²SCAN+U", "program": "dft", "energy_above_hull_meV_per_atom": 0, "magnetic_order": "antiferromagnetic"}, "notes_on_the_results": {"notes": ["Of the sites that DFT relaxed, the cheapest is O1.", "Relaxing moves the nearest atoms: 2 Fe by 0.29 Å outwards.", "The crystal's gap in r²SCAN+U is 2.33 eV, and the vacancy leaves no level deep in it, and no free electrons or holes. Its filled levels lie in the valence band or near it, so any electrons that it frees lie that low, which doesn't rule out a deep donor.", "Taken as a simple anion's, the vacancy frees two electrons. A U can hold them on single atoms, so relaxations were started with them on chosen atoms, and with none chosen. In the lowest, they go mainly to 2 Fe at 1.9 Å from the empty site. The moment within those atoms' spheres is 3.2 μB, against 3.7 in the crystal. Every start ended in that state. Other placements may be lower.", "A learned potential (PET-OMat) gave DFT its first guesses, and found no other low minimum by pushing the atoms around this vacancy. Also relaxed: O2, 0.16 eV higher (its largest move is O's 0.38 Å and its highest filled level lies about 0.8 eV above the valence band)."]}, "run_times": {"this_property": ["The learned potential PET-OMat, relaxations of a supercell with a vacancy (95 atoms, 2 defect positions): 52 s on 16 vCPUs (Intel Xeon).", "r²SCAN+U relaxation in a fixed cell, 7 runs (2×2×2 k-mesh, spin-polarised): from 58 s (96 atoms, 4 steps) to 12 min (95 atoms, 7 steps) on 16 vCPUs, summing to 30 min.", "r²SCAN+U single point (24 atoms, 32 k-points, spin-polarised): 21 s on 4 vCPUs (AMD EPYC).", "r²SCAN+U single point, 2 runs (spin-polarised): 8 s (24 atoms, 72 k-points) and 1.7 min (95 atoms, 18 k-points) on 16 vCPUs (AMD EPYC).", "Together these used 8.6 vCPU-hours.", "Its runs, timed or not, include those on the perfect crystal, but not any shared ones behind its element's energy."]}}